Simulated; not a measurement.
{"step": "Ru(EtCp)* → Ru(cyclo[C(CH2CH3)CCHCHCH])* + H*", "abbreviations": {"EtCp": "ethylcyclopentadienyl, C7H9"}, "face": "Ru(10-15)", "about": "Part of a network of reactions for the thermal atomic layer deposition of Ru on itself. The slab was cut from the crystal at rev-vdW-DF2's lattice (a = 2.711, c = 4.276 Å), and is 7.2 Å thick, with its lowest 50% of atoms held. It has narrow (0001) terraces, between steps of both close-packed sorts. In rev-vdW-DF2's tests of this slab with Cl, CO and an adatom, a finer k-mesh than the energies' moved an energy of adsorption by up to 0.01 eV (0.6%), a wider cell (where the site was the same) by 0.01 eV (0.6%), and more held layers by 0.13 eV (7.0%), where the percentages are of those energies' mean size.", "method": "Plane-wave PAW DFT in our DFT code. rev-vdW-DF2 made the structures and vibrations, from starts that learned potentials proposed, and r²SCAN+rVV10, optB88-vdW and RPBE are single points on those structures. optB88-vdW is close kin to rev-vdW-DF2, so their agreement shows little, and RPBE has no dispersion, so it binds large fragments too weakly. A star marks what is adsorbed. Each fragment is alone in its cell on a clean face, where a film that grows is crowded and rough. Energies are electronic, with no zero-point energy unless they say so. The slab is Ru80, with its lowest 40 atoms held, in a cell of 1.35 nm² by 25 Å, with a dipole correction. Its k-mesh is 2×2 shifted for structures and 3×3 for energies, which are extrapolated from a Gaussian smearing of 0.2 eV. Each energy had a search for lower electronic states. rev-vdW-DF2's also tested for a magnet, and the other methods have spin only where it found one. Wavenumbers are with the slab held still, so by the reduced mass the stretch of a bond to one of its atoms is too low, by up to about half where that atom is much the lighter. Reactants and products are each at their lowest found, and apart, from runs that aren't among those timed here. Atoms count as bonded within 1.22 times the sum of their covalent radii plus 0.1 Å, and hollows of different stacking aren't told apart.", "search": "The learned potential PET-MAD began 18 scans and 40 guesses with the bonds half made, and refined the lowest, which it also tried at 24 other places. Another learned potential climbed from 32 copies of the lowest tops. A second search began from a low pose of Ru(EtCp)* that DFT had relaxed, and DFT also tried pulling that apart. DFT tried 4 of the lowest paths, and a lower one may exist. Moves between sites and conformers are taken to be faster than the step. One calculator jumped between all these structures, which is the likely cause of any warning on its trajectory's energy.", "known_errors": ["Against 15 barriers of small molecules on Ru, Rh, Ir and NiAl, derived from measurements (three are those of functionals that match molecular beams, one of them RPBE), the mean absolute error was 0.41 eV (46% of the mean size) in rev-vdW-DF2, 0.50 (55%) in r²SCAN+rVV10, 0.35 (39%) in optB88-vdW and 0.16 (18%) in RPBE. On average rev-vdW-DF2 put the 7 from the gas 0.56 eV (77%) too low, the 5 splittings on the surface 0.29 eV (31%) too low and the 3 recombinations 0.28 eV (22%) too high. In rev-vdW-DF2, 29 differences between them of over 0.2 eV (0.87 on average) were 58% off, and 86% had the right sign. So rev-vdW-DF2 missed our pass mark (0.2 eV and 25%, with differences under 50% off and 85% right in sign). RPBE met it. Trends between faces are barely tested. No measured case had a halogen, a precursor or a large ligand, or was on Mo or a silicide.", "In all 26 whole reactions that were checked against tabulated enthalpies (of metal halides, carbonyls and RuO₄), all four methods put the way from the gaseous precursor to the film too far uphill, by a mean 1.6 to 1.9 eV a molecule (47% to 57% of the mean size). Their spread doesn't show this error, and how it's shared among the steps is unknown.", "A random 162 steps were searched again on PET-MAD alone, about three times as hard and from another seed. In rev-vdW-DF2 its top was over 0.1 eV lower (about 14% of a typical barrier) in 24, and that much higher in 11. Only 10 of the lower ones were converged saddles that lead to the products, and those were at most 0.5 eV lower.", "As a test of the program alone, VASP made r²SCAN+rVV10 single points on the same structures for 1099 steps of smaller fragments without spin. Its barriers differed from our DFT code's by a mean 0.004 eV (0.6% of their mean size), and by at most 0.03."], "outcome": "The top is a saddle that was converged on DFT's forces, with a negative curvature along its mode. DFT relaxations from its two sides gave the structures before and after it. Those could stop at 0.05 eV/Å, so either may be a shelf and no true minimum.", "top_above_the_reactants_eV": {"rev-vdW-DF2": 1.07, "r²SCAN+rVV10": 1.12, "optB88-vdW": 1.11, "RPBE": 0.91, "range": "0.21 eV, 20% of their mean size (0.05 eV without RPBE)"}, "reaction_energy_eV": {"rev-vdW-DF2": 0.14, "r²SCAN+rVV10": 0.1, "optB88-vdW": 0.19, "RPBE": 0.36, "range": "0.26 eV, 132% of their mean size (0.09 eV without RPBE)", "signs": "agree"}, "rates": {"about": "By transition-state theory, at kT/h over the highest in free energy of the top and the two sides, with no tunnelling, diffusion or count of equivalent paths. Where two fragments meet, a constant is per site, and is to be multiplied by both coverages. The adsorbate's atoms vibrate harmonically on a rigid slab, with imaginary modes and those under 50 cm⁻¹ raised to that, which understates the entropy of what is loosely bound.", "°C": [200, 300, 400], "forward": {"rev-vdW-DF2_zero_point_change_to_the_top_eV": -0.14, "rev-vdW-DF2_prefactor_over_the_top_at_300_°C_per_s": "2.0e+13", "log10_rate_constant_per_s": {"rev-vdW-DF2": [3.3, 5.1, 6.4], "r²SCAN+rVV10": [2.7, 4.6, 6.0], "optB88-vdW": [2.8, 4.7, 6.0], "RPBE": [4.9, 6.5, 7.5], "range": [2.2, 1.9, 1.5], "range_without_RPBE": [0.6, 0.5, 0.4]}}, "backward": {"rev-vdW-DF2_zero_point_change_to_the_top_eV": 0.03, "rev-vdW-DF2_prefactor_over_the_top_at_300_°C_per_s": "1.5e+13", "log10_rate_constant_per_s": {"rev-vdW-DF2": [3.0, 4.8, 6.0], "r²SCAN+rVV10": [2.0, 4.0, 5.4], "optB88-vdW": [3.0, 4.8, 6.0], "RPBE": [7.0, 8.1, 8.9], "range": [5.0, 4.1, 3.5], "range_without_RPBE": [1.0, 0.8, 0.6]}}}, "in_rev-vdW-DF2": {"apart": {"Ru(EtCp)*": "Ru to 5 Ru; C to 1 Ru (×4)", "Ru(cyclo[C(CH2CH3)CCHCHCH])*": "Ru to 5 Ru; C to 1 Ru (×5)", "H*": "H to 2 Ru"}, "along_the_path": {"before": {"eV_against_the_top_on_the_structures_mesh": -0.67, "parting_C16–H17_Å": 1.09, "bonded": "Ru to 5 Ru"}, "top": {"eV_against_the_top_on_the_structures_mesh": 0.0, "parting_C16–H17_Å": 1.54, "bonded": "Ru to 5 Ru; C to 1 Ru; H to 1 Ru"}, "after": {"eV_against_the_top_on_the_structures_mesh": -0.5, "parting_C16–H17_Å": 2.79, "bonded": "Ru to 5 Ru; H to 1 Ru; C to 1 Ru; H to 3 Ru"}}, "at_the_top": {"bonds_to_the_slab_Å": {"Ru1–Ru(s)": [2.52, 2.64, 2.65, 2.68, 2.79], "C16–Ru(s)": [2.09], "H17–Ru(s)": [1.75]}, "own_bonds_Å": {"C2–C6": 1.52, "Ru1–C9": 2.24, "C6–C9": 1.5, "Ru1–C10": 2.27, "C9–C10": 1.43, "Ru1–C12": 2.29, "C10–C12": 1.43, "Ru1–C14": 2.24, "C12–C14": 1.42, "Ru1–C16": 2.15, "C9–C16": 1.47, "C14–C16": 1.45}, "bader_charge_e": -0.11, "bader_charges_e": {"Ru1": 0.25, "C2": 0.03, "C6": 0.04, "C9": -0.08, "C10": -0.1, "C12": -0.09, "C14": -0.09, "C16": -0.26}, "work_function_eV": {"clean": 4.87, "with_it": 4.15}, "d_band_centre_of_the_bonded_atoms_when_clean_eV": -1.45, "largest_move_of_a_slab_atom_Å": 0.09, "wavenumbers_cm-1": "989i 53 65 103 111 130 148 189 209 239 266 308 333 424 435 546 552 596 640 735 782 802 822 866 875 967 1007 1043 1046 1051 1112 1168 1206 1217 1299 1338 1364 1366 1409 1436 1443 1456 1515 2494 2911 2931 2996 3020 3108 3138 3151", "structure_Å": "Ru1 0.00 0.00 0.66; C2 2.53 -1.92 3.33; H3 2.14 -1.83 4.36; H4 1.86 -2.59 2.77; H5 3.52 -2.40 3.38; C6 2.63 -0.56 2.66; H7 3.31 0.11 3.23; H8 3.23 -0.66 1.69; C9 1.33 0.16 2.45; C10 0.05 -0.28 2.91; H11 -0.16 -1.23 3.39; C12 -0.92 0.73 2.62; H13 -1.98 0.68 2.85; C14 -0.26 1.81 1.96; H15 -0.72 2.73 1.60; C16 1.13 1.45 1.77; H17 1.92 2.70 1.36; Ru(s) 0.14 -1.30 -1.49; Ru(s) -0.16 1.50 -1.52; Ru(s) -2.27 -0.16 -0.69; Ru(s) 2.34 -1.05 -0.12; Ru(s) 2.10 1.69 -0.06"}}, "doubts": ["Some of these results are doubtful; see the notes after them."], "notes_on_the_results": {"doubts": ["Ru(EtCp)* has a ring that lies on the slab, and holds its Ru by only one carbon, so it's well on the way to splitting.", "Ru(cyclo[C(CH2CH3)CCHCHCH])* has a ring that lies on the slab, and holds its Ru by only one carbon, so it's well on the way to splitting."]}, "run_times": ["a search for a fragment's poses with the learned potential PET-MAD (97 atoms): 764 s on 16 vCPUs (AMD EPYC).", "a search for a step's saddles with the learned potential PET-MAD, 2 runs (97 atoms): 568 to 762 s each on 16 vCPUs (AMD EPYC, Intel Xeon).", "rev-vdW-DF2 search for a saddle and its ends in our DFT code, with the learned potential PET-MAD choosing the steps, 4 runs (97 atoms): 855 to 7,400 s each on 16 vCPUs (AMD EPYC, Intel Xeon).", "rev-vdW-DF2 relaxation of a slab in our DFT code (80 atoms): 45 s on 16 vCPUs (AMD EPYC).", "rev-vdW-DF2 single point on a slab in our DFT code, with a search for lower electronic states, 3 runs (80 to 97 atoms): 31 to 1,312 s each on 16 vCPUs (AMD EPYC, Intel Xeon).", "r²SCAN+rVV10 single point on a slab in our DFT code, with a search for lower electronic states, 2 runs (80 to 97 atoms): 170 to 269 s each on 16 vCPUs (AMD EPYC).", "optB88-vdW single point on a slab in our DFT code, with a search for lower electronic states, 2 runs (80 to 97 atoms): 45 to 124 s each on 16 vCPUs (AMD EPYC).", "RPBE single point on a slab in our DFT code, with a search for lower electronic states, 2 runs (80 to 97 atoms): 39 to 62 s each on 16 vCPUs (AMD EPYC).", "searches for saddles and their ends with a learned potential, and not DFT (97 atoms): 28 s on one shared H100.", "rev-vdW-DF2 force constants of an adsorbate by finite differences in our DFT code, 3 runs (97 atoms): 861 to 1,668 s each on 16 vCPUs (Intel Xeon)."]}